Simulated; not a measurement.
{"formula": "BaSrAg2Te2F2", "space_group": "P4mm", "property": "point defect", "of": {"defect": "La on Ba's site"}, "method": {"name": "HSE06 supercell at one k-point, with the atoms held where r²SCAN left them after a search in PBEsol, and corrected for its size", "program": "VASP 6.6.1, with our DFT code for the band gap and the permittivities, and pydefect 0.10.1 for the correction"}, "notes": ["Charges from +1 to −1 were calculated, in a supercell of 48 atoms whose images lie 9.9 Å apart. There, at one mean-value k-point, away from Γ, VASP relaxed ten defect structures with PBEsol, and then, with r²SCAN, the best at each charge that the defect held. A relaxation stops, often at its first step in the second functional, once it is predicted to gain under 4 meV more in the first or 8 meV in the second, and that gain is counted. One that runs out of steps may have up to 50 meV left. The size correction (after Kumagai and Oba) uses a static permittivity of 13.2 to 13.9 by axis.", "Only the nearest neighbours are listed, so longer bonds may be left out.", "The remaining notes are on the crystal's structure and ground state.", "r²SCAN puts Cu's and Ag's filled d levels too high, so such a compound's gap is typically 0.6 to 1.1 eV too narrow, and can close.", "With spin–orbit coupling a gap in r²SCAN is usually too narrow, so it needn't be nearer the real one than the gap without."], "caution": "Some of these results are doubtful; see the notes after them.", "structure": {"cell": {"a": 4.439, "c": 9.715}, "sites": [["Ag", "2c", 0.5, 0, 0], ["Ba", "1a", 0, 0, 0.3634], ["Sr", "1b", 0.5, 0.5, 0.6436], ["Te", "1a", 0, 0, 0.8091], ["Te", "1b", 0.5, 0.5, 0.1925], ["F", "2c", 0.5, 0, 0.5159]], "relaxed_in": "r²SCAN", "starting_structure": "a calculated one from the Open Quantum Materials Database"}, "values": {"host_band_gap_eV": 2.29, "stable_charges": null, "transition_levels": [{"charges": "+1/0", "above_valence_band_eV": null, "below_conduction_band_eV": null}]}, "ground_state": {"method": "r²SCAN", "program": "our DFT code", "energy_above_hull_meV_per_atom": 7, "magnetic_order": "none"}, "notes_on_the_results": {"notes": ["VASP then ran HSE06 on two of the defect's structures and on the perfect cell, with the atoms held. Those are the states that were stable in r²SCAN or might become so, with any other spin that lay lowest in PBEsol but that neither of the two could hold, and the hybrid hasn't tested any other charge. The valence-band top is the perfect cell's highest level, moved by r²SCAN's step from its k-point to the true top, and the gap of 2.3 eV is HSE06's by our DFT code. These values leave out spin–orbit coupling, which narrows the ground state's gap by 0.20 eV.", "The study in r²SCAN has these doubts. At a charge of 0 the electron settles on La, whose empty 4f levels r²SCAN puts too low, so that charge's energy and levels aren't settled. The hybrid ran only on its structures, so a level beside a charge of 0 isn't settled here either.", "As the Fermi level rises through the gap, the defect's charge seems to go from +1 to 0. (+1/0) isn't settled: at a charge of 0, the study in r²SCAN, with self-interaction taken out, traps its electron, and the hybrid binds it less than that study does, and by under 0.6 eV if at all, on a structure from that study. It isn't known whether the defect can turn negative.", "Counting from the valence-band top, the study from r²SCAN's energies, in the same gap, has (+1/0) at 1.60 eV. That study's energy at a charge of 0 isn't plain r²SCAN's, whose self-interaction tends to spread a carrier. The trapped electron's energy is taken from its orbital, as calculated in the same structure without that carrier. Not all of that study's levels are settled.", "At a charge of +1, it has 4 F at 2.42 Å and 4 Te at 3.46 to 3.49 Å, where Ba had 4 F at 2.67 Å and 4 Te at 3.55 Å.", "With self-interaction taken out, the study in r²SCAN traps an electron 0.69 eV from the conduction-band bottom, at a charge of 0. Methods can differ by half an eV or more on such a carrier, even on one structure.", "At a charge of −1 at least one starting structure didn't settle, or rearranged the whole cell, and is left out. Where La has a partly filled d or f shell, its levels are less sure, since its structures and spins come from semilocal functionals, and a hybrid too can misplace such a shell.", "These further numbers aren't settled. A state at a charge of 0 isn't counted, since a carrier is bound less than in r²SCAN with its self-interaction taken out. If it is counted, then by HSE06's own states, at +1 and 0, (+1/0) lies 0.33 eV inside the conduction band.", "No starting structure put a second electron into the first one's distortion, so a state with two may lie lower than any here, which would deepen its level or add one."], "on_the_method": {"known_error": "Twenty donors' levels were 0.13 eV from measured ones on average, but the eight deeper than 0.1 eV were 0.3 off and the worst 1.2."}}, "run_times": {"this_property": ["Our DFT code, r²SCAN single point (8 atoms, 75 k-points): 8 s on 4 vCPUs (AMD EPYC).", "Our DFT code, HSE06 single point with band energies (8 atoms, 75 k-points, bands at 1 k-point): 39 s on 16 vCPUs (AMD EPYC).", "Our DFT code, r²SCAN single point with band energies (8 atoms, 147 k-points, bands at 4 k-points): 11 s on 4 vCPUs (AMD EPYC).", "Our DFT code, r²SCAN DFPT Γ-point phonons, permittivity and Born charges with their ground state (8 atoms, 72 k-points, 200-point k-mesh for the density and further k-points of its own for the field's response): 34 s on 16 vCPUs (AMD EPYC).", "pydefect, finite-size charge corrections, 16 runs: 2 to 4 s each on 4 vCPUs, summing to 43 s.", "Its runs, timed or not, include those on the perfect crystal, and the semilocal search for the defect's structures."]}}